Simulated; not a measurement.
{"formula": "CrFeRh", "space_group": "I4mm", "property": "relaxed structure and formation energy", "method": {"name": "r²SCAN", "program": "dft", "known_error": "On magnetic metals in our tests, it missed measured formation enthalpies by 0.08 eV per atom and volumes by 2% on average. Its competing phases and elements may have used any of our builds. Put on one zero, their energies agreed within 0.13 meV per atom in nine of ten, but about one magnetic run in fifty ended in another state."}, "notes": ["A learned potential took the relaxation's first steps, and DFT finished it. No distortion of lower symmetry was looked for, except any that an order of spins or orbitals brings, so the crystal may be unstable against one.", "The hull is built from a list of measured and predicted phases of these elements, in the same method. Most of those were relaxed by a learned potential and then loosely by DFT, which in a few left the potential's cell as it was.", "In our tests the cohesive energies of 22 transition metals missed by 0.4 eV per atom on average, and a compound carries its elements' errors in proportion.", "The states at the Fermi level are averaged over about 0.1 eV.", "The formation energy is relative to antiferromagnetic bcc Cr, ferromagnetic bcc Fe and fcc Rh.", "Our list of phases has no other structure of this formula, so none was compared.", "r²SCAN puts the magnetic metals Cr, Fe and Co too low in energy beside many of their compounds, so one that has been made can seem unstable, most of all where that element is among its competing phases. In our tests, the formation energies of CoSb, Co₂P, Zr₂Co, HfCo₂, FeGe, FeSi and Cr₃Si lay about 0.1 to 0.2 eV per atom above measured ones, but those of Pt's alloys with Cr or Fe (CrPt₃, FePt, FePt₃ and Fe₃Pt) lay about as far below.", "The calculation leaves out spin–orbit coupling, which is strong on Rh, and can change or remove the moments, and with them the order and any gap.", "r²SCAN can give a metal moments that are too large, or that the real one lacks, and can choose the wrong order.", "r²SCAN's large moments on Cr made several metals' volumes over 5% too large in our tests."], "caution": "Some of these results are doubtful; see the notes after them.", "values": {"formation_energy_eV_per_atom": -0.022, "energy_above_hull_meV_per_atom": 135, "cohesive_energy_eV_per_atom": 4.55, "band_gap_eV": 0.0, "states_at_fermi_level_per_eV_per_atom": 0.22, "unenhanced_sommerfeld_coefficient_mJ_per_K2_per_mol_of_atoms": 0.51, "density_g_per_cm3": 8.71, "volume_Å3_per_atom": 13.39, "magnetic_order": "antiferromagnetic", "kind_of_order_is_decided_in_this_method": true, "net_moment_μB_per_formula_unit": 0.0, "dimensions_of_bonding": 3, "is_polar": true, "nearest_neighbours_Å": {"Cr–Fe": 2.52, "Fe–Rh": 2.6}, "neighbours": {"Cr": "5 Fe (4 at 2.52 and 1 at 3.01 Å), 5 Rh (4 at 2.67 and 1 at 2.74 Å) and 4 Cr at 3.05 Å", "Fe": "5 Cr (4 at 2.52 and 1 at 3.01 Å) and 5 Rh (4 at 2.60 and 1 at 2.86 Å)", "Rh": "5 Fe (4 at 2.60 and 1 at 2.86 Å), 5 Cr (4 at 2.67 and 1 at 2.74 Å) and 4 Rh at 3.05 Å"}, "shortest_distances_of_other_pairs_Å": {"Fe–Fe": 3.05}, "lowest_mixture_of_other_formulas": [{"formula": "FeRh", "space_group": "Pm-3m", "share_of_atoms": 0.667, "formation_energy_eV_per_atom": -0.235, "structure_is_from": "the Materials Project"}, {"formula": "Cr", "share_of_atoms": 0.333}], "energy_above_that_mixture_meV_per_atom": 135}, "structure": {"cell": {"a": 3.055, "c": 8.607}, "sites": [["Cr", "2a", 0, 0, 0], ["Fe", "2a", 0, 0, 0.3495], ["Rh", "2a", 0, 0, 0.6822]], "relaxed_in": "r²SCAN", "before_relaxation": {"source": "a calculated one from the Alexandria database", "space_group": "Imm2", "cell": {"a": 2.64, "b": 3.605, "c": 7.943}, "sites": [["Cr", "2a", 0, 0, 0], ["Fe", "2a", 0, 0, 0.3402], ["Rh", "2a", 0, 0, 0.6687]]}}, "notes_on_the_results": {"notes": ["The crystal's relaxation moved far from the starting structure.", "The crystal's relaxation began in space group Imm2 with 3 atoms in the primitive cell, and ended within 0.03 Å of the higher symmetry of space group I4mm.", "It has no gap, as the valence and conduction bands overlap, by at least 0.55 eV."]}, "run_times": {"relaxation_and_ground_state": ["The learned potential PET-OMat, first guess at the structure, which DFT may not use (3 atoms): 10 s on 4 vCPUs (AMD EPYC).", "r²SCAN single point, 4 runs (3 atoms, spin-polarised): from 48 s (240 k-points) to 2.4 min (1,024 k-points, light settings) on 4 vCPUs (AMD EPYC), summing to 7.1 min.", "r²SCAN relaxation (3 atoms, 1,125 k-points, spin-polarised, 6 steps): 33 s on 4 vCPUs (AMD EPYC).", "r²SCAN relaxation, 5 runs (spin-polarised): from 18 s (6 atoms, 432 k-points, 7 steps) to 31 s (3 atoms, 5,184 k-points, 6 steps) on 16 vCPUs (AMD EPYC), summing to 1.9 min.", "r²SCAN single point, 25 runs (light settings): from 8 s (3 atoms, 960 k-points) to 30 s (6 atoms, 512 k-points, spin-polarised) on 4 vCPUs (AMD EPYC), summing to 6.7 min.", "r²SCAN single point with band energies, 3 runs (6 atoms, 1,056 k-points, spin-polarised): from 24 s (bands at 711 k-points) to 27 s (bands at 452 k-points) on 16 vCPUs (AMD EPYC), summing to 76 s.", "r²SCAN single point with band energies (6 atoms, 1,056 k-points, bands at 19 k-points, spin-polarised): 31 s on 4 vCPUs (AMD EPYC).", "Together these used 1.8 vCPU-hours."]}}